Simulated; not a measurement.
{"formula": "SrAuZn2In", "space_group": "I4mm", "property": "Mössbauer parameters", "of": {"nucleus": "197Au"}, "method": {"name": "r²SCAN", "program": "dft", "known_error": "Those of linear gold(I) were 11 to 38% too small, and those of square-planar gold(III) up to 1.9 mm/s off, most of all where the measured one is near zero."}, "notes": ["Spin–orbit coupling is left out, which can move the gradients at and beside Au and In. In our tests it moved some heavy elements' by next to nothing, and Bi's in Bi₂Se₃ by over half.", "The line was fitted to shifts from −1.47 to +2.45 mm/s, so one outside that range may be further off."], "structure": {"cell": {"a": 4.542, "c": 11.024}, "sites": [["Sr", "2a", 0, 0, 0], ["Au", "2a", 0, 0, 0.3789], ["Zn", "4b", 0, 0.5, 0.2616], ["In", "2a", 0, 0, 0.6274]], "relaxed_in": "r²SCAN", "starting_structure": "a calculated one from the Open Quantum Materials Database"}, "values": {"sites": {"Au": {"isomer_shift_mm_per_s": null, "quadrupole_splitting_mm_per_s": 0.0, "Vzz_1e21_V_per_m2": 0.035, "asymmetry": 0, "Vzz_axis": "along c (towards a neighbouring In)"}}}, "ground_state": {"method": "r²SCAN", "program": "dft", "energy_above_hull_meV_per_atom": 68, "magnetic_order": "none"}, "notes_on_the_results": {"notes": ["The parameters are for atoms at rest. Velocities are for the γ ray of 77.3 keV. The splitting has the sign of eQVzz, for the ground level's tabulated quadrupole moment Q of +547 mb (Stone, IAEA, INDC(NDS)-0833, 2021).", "At Au the isomer shift comes out as +4.60 mm/s.", "By Löwdin's projections in the DFT code, Au's d orbitals hold 9.72 electrons, and dxy + dx²−y² − (dxz + dyz)/2 − dz² is 0.00, with z along the axis of Vzz. These counts move charge from anions to cations, so they compare only between sites with like neighbours, and to about 0.03 electron. A positive imbalance makes Vzz more positive, but uneven p orbitals, which aren't counted, often outweigh it.", "The isomer shift is against a source in Pt, from the density at the nucleus by a straight line that is fitted to the measured shifts of 12 sites. It misses those by nearly a fifth of their range, so the shift isn't given as a value."]}, "run_times": {"this_property": ["r²SCAN single point with electric field gradients (5 atoms, 3,888 k-points): 82 s on 4 vCPUs (Intel Xeon).", "r²SCAN single point with electric field gradients on a coarser k-mesh as a check (5 atoms, 1,600 k-points): 39 s on 4 vCPUs (Intel Xeon).", "r²SCAN single point (5 atoms, 864 k-points): 22 s on 4 vCPUs (Intel Xeon).", "Together these used 9.5 vCPU-minutes."]}}